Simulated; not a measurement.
{"reaction": "[Co(C₂H₇NO)(H₂O)₄]³⁺ ⇌ [Co(C₂H₆NO)(H₂O)₄]²⁺ + H⁺", "what": "Loss of a proton from Co(III) with 1 × ethanolamine, at a net charge of +3", "ligand": {"name": "ethanolamine", "as_a_neutral_molecule": "C₂H₇NO", "SMILES_without_its_movable_protons,_and_with_its_donors_numbered": "[NH2:1]CC[O-:2]"}, "about": "An equilibrium in water at 25 °C and infinite dilution, of the sort that decides what wet etches, cleans and polishes dissolve and keep in solution. A complex here has one central atom, and is given in its lowest form found, with whatever number of bound waters that has. Ions and ligands are crossed to fill series, so many of these species would really precipitate, polymerise or react further, or form too slowly to be seen, and none of that is considered.", "series": ["Loss of a proton from M(III) with 1 × ethanolamine, at a net charge of +3", "Loss of a proton from Co(III) with 1 × L, at a net charge of +3", "Loss of a proton from Co(III) with n × ethanolamine, at a net charge of +3", "Loss of a proton from Co(III) with 1 × ethanolamine, at a net charge of q"], "method": {"solvent": "There are two models of the water, both inside a continuum. The fuller one gives each solute 12 explicit outer waters, beyond any that are bound to its centre. The other has no outer waters. The continuum has no hydrogen bonds, and hydrates small or highly charged ions too weakly, so without outer waters a reaction that neutralises charge is often too favourable by many powers of ten.", "structures": "The learned potential OrbMol-v2, with a cheap continuum and corrections from DFT, searched the number of bound waters, the donors, the protons' places, the shape and the conformation. The lowest forms were then relaxed in B3LYP-D4 by PySCF, in C-PCM water with SMD's radii, with def2-SVP on H to F, def2-TZVP on heavier atoms (less the main groups' f functions), and diffuse functions on N, chalcogens and halogens. They were ranked by their free energy in ωB97M-V, the main method, less 8 kJ/mol for each bound water, which is our estimate of its gain from outer waters. The lowest was given outer waters, as were any close second and any likely form with one or two more bound waters, which may last only among outer ones. The lowest of those was then taken, by that method and the potential's vibrations, or by DFT's own where those were in doubt. It's used in every method. The model with no outer waters uses the form from which that cluster was begun, which needn't be its own lowest. Except under its clusters, a species is described below as it is with no outer waters.", "outer_waters": "The learned potential searched about 250 arrangements of the outer waters on that form, and B3LYP-D4 relaxed the whole of the likeliest cluster in which the solute keeps its protons and ligands. Its vibrations are from one-sided differences of DFT's forces, less the potential's estimate of their anharmonic error. A solute X has the chemical potential of X(H₂O)₁₂, less that of (H₂O)₁₂ at a twelfth of the liquid's concentration. One minimum so stands for the liquid's many arrangements. Bound waters may come off as it relaxes, which leaves more than 12 outer ones, and those further ones are subtracted at water's own chemical potential. The solute's conformation isn't searched again among the waters, so it may keep an inner hydrogen bond that they would really open. A free ligand, or an ion with only water's ligands, usually has the mean of two or three independent searches. Any CCSD(T) value with outer waters is ωB97M-V's, plus what CCSD(T) changes in the reaction without them, in which each proton is for this counted as H₃O⁺ less H₂O. There is none if a species has another form among the waters.", "free_energies": "All methods share the terms for nuclear motion: a rigid rotor with B3LYP-D4's unscaled harmonic vibrations, from differences of its forces, with Grimme's free-rotor entropy for modes under about 100 cm⁻¹. Small imaginary wavenumbers, which waters' nearly free turns often give, count as real. The terms include the spin's multiplicity and the symmetry number, which for a complex and its clusters is that of its donors on the nearest ideal polyhedron, halved if it's chiral and its ligand isn't. A linear complex has the whole molecule's, if that is larger. Other forms, conformers and orbital degeneracy aren't counted. Solutes are at 1 mol/L, and water is the pure liquid.", "stand_ins": "So it searched again, with a closed-shell element standing in for the centre, for the forms of [Co(C₂H₇NO)(H₂O)₄]³⁺, and for the forms of [Co(C₂H₆NO)(H₂O)₄]²⁺. DFT relaxed both results with the real element, and the second was taken if it was clearly lower or a new form.", "energies": "Final energies are single points by PySCF, in the def2-TZVPD basis with density fitting, in SMD's continuum of water at 25 °C, with SMD18's radii for Br and I and at least 2 Å for each metal. Elements past Kr have def2's scalar-relativistic core potentials, and there is no other relativity, no spin–orbit coupling and no counterpoise correction. The second continuum is C-PCM, with 1.2 times the van der Waals radii (1.32 Å for H, and at least 2.4 Å for metals) and no surface tensions. The values in a vacuum are on the same structures. There most ions with two or more negative charges don't bind their last electrons, which only the basis holds in. CCSD(T) is a composite estimate of its basis limit in a vacuum, with ωB97M-V's solvation energy added: Hartree–Fock in quadruple zeta, MP2's correlation extrapolated from triple and quadruple zeta (both by PySCF), and Psi4's DLPNO-CCSD(T) less its local MP2 in triple zeta, with its normal cut-offs, but for a tight one on pairs and looser ones on triples. The bases are jun-cc-pV(n+d)Z for H, B to F and Al to Cl, cc-pwCVnZ for the d block, and aug-cc-pwCVnZ less its highest diffuse shell for the heavier p block, with core potentials from Cu on. The d block's outer cores and the heavier p block's d shells are correlated, and other cores are frozen. On 14 small reactions of ours, the local approximation was 0.014 eV (0.6% of their mean size) from canonical CCSD(T) on average, and at most 0.04 eV (3%), and bound every complex a little too weakly.", "water": "With outer waters, a water molecule's chemical potential is the step from (H₂O)₁₂ to (H₂O)₁₃, by the means of about 16 searches of each. Without them, it's that of one molecule in the continuum, at 55.34 mol/L.", "protons": "With outer waters, the proton's chemical potential is calculated, as the step from (H₂O)₁₂ to H⁺(H₂O)₁₂. Without them it isn't calculated: its hydration free energy is −1112.5 kJ/mol, which Tissandier and colleagues derived from measurements (as given by Kelly, Cramer and Truhlar, J. Phys. Chem. B 111, 408).", "properties": "Charges, spins and Wiberg's bond orders are of ωB97M-V's orbitals in SMD, in intrinsic atomic orbitals that are built on the free atoms' Hartree–Fock orbitals. The frontier levels are that calculation's too, where the lowest empty one is often a diffuse state, and the dipole is about the centre of mass.", "tests": "Of 464 species that were searched again with twice the starts, 13 came out over 14 kJ/mol lower with outer waters, which is 2.5 powers of ten in a constant, and 13 as much higher. The largest fall was 25 kJ/mol. Of 925 searches of outer waters on ions that had several, 1 ended over 25 kJ/mol above their middle one, or the lower of two. Such a stray is left out, but wouldn't be noticed in a complex with a ligand, which nearly always has only one. In 189 reactions with no outer waters, ωB97M-V/def2-QZVPPD was 2.9 kJ/mol from the main method on average (4.2% of their free energies' mean size). In 189 reactions with no outer waters, ωB97M-V by Psi4 was 0.9 kJ/mol from the main method on average (1.3% of their free energies' mean size).", "runs": "The runs below include those on rival forms, whose warnings needn't apply to the forms that are used."}, "results": [{"model": "with 12 outer waters", "equation": "[Co(C₂H₇NO)(H₂O)₄]³⁺ ⇌ [Co(C₂H₆NO)(H₂O)₄]²⁺ + H⁺", "known_error": "Against 183 pKa values of complexes and oxoacids that were measured, or follow from measured constants, ωB97M-V's values with 12 outer waters were 1.6 powers of ten off on average (26% of their mean size), with a mean error of −0.3. The other methods' average misses were: PBE0-D3(BJ) 2.2, r²SCAN-D4 2.6, CCSD(T) 2.1 (on 81). Between like-charged cases that differ only in the ion or the ligand, the 1548 changes were off by 55% of their measured mean size, and 90% of the 1221 of a power of ten or more had the right sign. Within one oxidation state, the 563 changes were off by 80% of their measured mean size, and 85% of the 362 of a power of ten or more had the right sign. The check of ωB97M-V, whose marks were 2 powers of ten, 50% and 85%, was missed. For the 15 with this case's charges, the mean error was −0.6, with a standard deviation of 1.4. Too few have this ion or this ligand to give an error for those.", "scatter": "Independent searches of one solute's outer waters scatter by about 6 kJ/mol, which here is a standard deviation of about 1.4 in the value.", "pKa": {"ωB97M-V": 2.4, "PBE0-D3(BJ)": 1.6, "r²SCAN-D4": 0.4, "CCSD(T)": -0.3}, "agreement": "The 4 methods differ in sign, and span 2.7, or 112% of ωB97M-V's value. They share the structures and the model of the water, whose errors aren't in that spread."}, {"model": "with no outer waters", "equation": "[Co(C₂H₇NO)(H₂O)₄]³⁺ ⇌ [Co(C₂H₆NO)(H₂O)₄]²⁺ + H⁺", "known_error": "Against 184 pKa values of complexes and oxoacids that were measured, or follow from measured constants, ωB97M-V's values with no outer waters were 3.7 powers of ten off on average (61% of their mean size), with a mean error of −1.6. The other methods' average misses were: PBE0-D3(BJ) 3.7, r²SCAN-D4 3.6, LC-ωPBE-D3(BJ) 3.8, CCSD(T) 4.3 (on 98). Between like-charged cases that differ only in the ion or the ligand, the 1583 changes were off by 91% of their measured mean size, and 87% of the 1256 of a power of ten or more had the right sign. Within one oxidation state, the 564 changes were off by 118% of their measured mean size, and 85% of the 363 of a power of ten or more had the right sign. The check of ωB97M-V, whose marks were 2 powers of ten, 50% and 85%, was missed. For the 15 with this case's charges, the mean error was −6.8, with a standard deviation of 3.8. Too few have this ion or this ligand to give an error for those.", "pKa": {"ωB97M-V": -6.0, "PBE0-D3(BJ)": -4.0, "r²SCAN-D4": -6.0, "LC-ωPBE-D3(BJ)": -3.6, "CCSD(T)": -7.1}, "agreement": "The 5 methods agree in sign, and span 3.5, or 58% of ωB97M-V's value. They share the structures and the model of the water, whose errors aren't in that spread.", "in_another_continuum": {"ωB97M-V in C-PCM": -13.1}}], "free_energy's_parts_kJ_per_mol": {"ωB97M-V energy in a vacuum": 138.0, "ωB97M-V SMD solvation": 999.4, "the protons' cited hydration": -1112.5, "B3LYP-D4 nuclear motion, with spin and symmetry": -59.4, "total with no outer waters": -34.5, "ωB97M-V change to the model with outer waters": 48.4, "total with 12 outer waters": 13.9}, "species": [{"species": "[Co(C₂H₇NO)(H₂O)₄]³⁺", "spin": "singlet", "spins_tried": ["singlet", "quintet"], "coordination_number": 6, "shape": "octahedral", "opposite_each_other": ["H₂O and H₂O", "H₂O and alcohol OH of C₂H₇NO", "H₂O and amine N of C₂H₇NO"], "bonds_to_the_centre": [{"donor": "alcohol OH of C₂H₇NO", "B3LYP-D4_lengths_Å": [1.912], "ωB97M-V_bond_orders": [0.36]}, {"donor": "amine N of C₂H₇NO", "B3LYP-D4_lengths_Å": [1.923], "ωB97M-V_bond_orders": [0.54]}, {"donor": "H₂O", "B3LYP-D4_lengths_Å": [1.92, 1.921, 1.922, 1.959], "ωB97M-V_bond_orders": [0.35, 0.34, 0.35, 0.28]}], "ωB97M-V_charges_e": {"Co": 1.46, "C₂H₇NO": 0.65, "H₂O, on average": 0.22}, "the_ligands'_movable_protons_are_on": {"alcohol O, bound to the centre": 1}, "most_positive_proton": {"on": "O", "ωB97M-V_charge_e": 0.459, "B3LYP-D4_bond_length_Å": 0.976}, "ωB97M-V_levels_eV": {"highest filled": -12.173, "lowest empty": -1.293}, "ωB97M-V_dipole_D": 3.64, "ωB97M-V_SMD_solvation_energy_kJ_per_mol": -1922.3, "CCSD_T1_diagnostic": 0.0254, "B3LYP-D4_zero_point_energy_kJ_per_mol": 550.4, "symmetry_number": 1, "searched": {"relaxations by the learned potential": 528, "constitutions ranked by DFT": 31, "forms that DFT began to relax": 23}, "other_forms": [{"form": "[Co(C₂H₇NO)(H₂O)₅]³⁺", "spin": "singlet", "shape": "octahedral", "donors": {"amine N of C₂H₇NO": 1, "H₂O": 5}, "the_ligands'_movable_protons_are_on": {"alcohol O": 1}, "free_energy_above_it_with_no_outer_waters_kJ_per_mol": {"ωB97M-V": 22.2, "PBE0-D3(BJ)": 18.4, "r²SCAN-D4": 16.1, "LC-ωPBE-D3(BJ)": 25.7}}, {"form": "[Co(C₂H₇NO)(H₂O)₅]³⁺", "spin": "quintet", "shape": "octahedral", "donors": {"alcohol O of C₂H₇NO": 1, "H₂O": 5}, "the_ligands'_movable_protons_are_on": {"amine N": 1}, "free_energy_above_it_with_no_outer_waters_kJ_per_mol": {"ωB97M-V": 22.3, "PBE0-D3(BJ)": -20.6, "r²SCAN-D4": 0.5, "LC-ωPBE-D3(BJ)": 20.6}}], "B3LYP-D4_harmonic_wavenumbers_cm⁻¹": "96 118 152 159 179 186 214 222 227 263 265 281 304 317 351 421 438 468 493 503 517 577 597 648 657 696 720 767 810 855 868 874 906 912 986 1044 1062 1159 1191 1239 1285 1315 1383 1438 1447 1465 1569 1581 1583 1618 1624 3091 3094 3159 3172 3443 3515 3682 3684 3690 3695 3704 3751 3752 3763 3776", "B3LYP-D4_atoms_Å": "Co 0.000 0.000 0.000; N 0.235 -1.186 -1.495; C 0.946 -2.413 -1.047; C 0.419 -2.766 0.322; O 0.484 -1.509 1.070; H -0.700 -1.410 -1.856; H 0.749 -0.716 -2.250; H 2.020 -2.185 -1.006; H 0.776 -3.231 -1.761; H -0.627 -3.103 0.293; H 1.046 -3.504 0.838; O -0.243 1.169 1.553; O -0.359 1.493 -1.155; O 1.842 0.540 -0.014; O -1.867 -0.458 0.046; H -2.455 0.317 0.122; H 2.158 0.912 -0.858; H 0.570 1.287 2.078; H -1.115 1.389 -1.763; H 2.479 -0.151 0.246; H 0.023 -1.574 1.928; H -0.933 0.883 2.178; H -0.539 2.300 -0.637; H -2.113 -1.058 0.775", "forms_compared_with_outer_waters": {"about": "Each is from its own search, and as DFT left it. Their free energies are by ωB97M-V and the learned potential's vibrations, and are unsure by about 10 kJ/mol. ", "forms": [{"form": "[Co(C₂H₇NO)(H₂O)₄]³⁺", "spin": "singlet", "shape": "octahedral", "donors": {"amine N of C₂H₇NO": 1, "alcohol OH of C₂H₇NO": 1, "H₂O": 4}, "the_ligands'_movable_protons_are_on": {"alcohol O, bound to the centre": 1}, "free_energy_kJ_per_mol": 0}, {"form": "[Co(C₂H₇NO)(H₂O)₅]³⁺", "spin": "singlet", "shape": "octahedral", "donors": {"amine N of C₂H₇NO": 1, "H₂O": 5}, "the_ligands'_movable_protons_are_on": {"alcohol O": 1}, "free_energy_kJ_per_mol": 24}]}, "its_clusters_with_outer_waters": [{"hydrogen_bonds_given_to_the_outer_waters": 10, "hydrogen_bonds_taken_from_them": 0, "ωB97M-V_charge_on_them_e": 0.88, "B3LYP-D4_bonds_to_the_centre_Å": {"alcohol OH of C₂H₇NO": [1.926], "amine N of C₂H₇NO": [1.933], "H₂O": [1.911, 1.916, 1.924, 1.936]}, "ωB97M-V_chemical_potential_less_that_with_no_outer_waters_kJ_per_mol": -95.5}], "the_first_cluster's_B3LYP-D4_atoms_Å": "Co 0.000 0.000 0.000; N 0.326 -0.706 -1.770; C 1.191 -1.908 -1.662; C 0.771 -2.653 -0.415; O 0.758 -1.655 0.631; H -0.570 -0.928 -2.225; H 0.776 0.022 -2.331; H 2.232 -1.572 -1.575; H 1.090 -2.538 -2.557; H -0.235 -3.086 -0.519; H 1.487 -3.441 -0.146; O -0.263 0.559 1.835; O -0.687 1.605 -0.778; O 1.764 0.767 -0.045; O -1.733 -0.817 0.053; H -2.160 -0.919 -0.843; H 1.810 1.688 0.324; H 0.475 0.404 2.474; H -1.622 1.572 -1.126; H 2.421 0.246 0.513; H 0.335 -2.003 1.480; H -0.769 1.379 2.077; H -0.609 2.460 -0.255; H -2.372 -0.305 0.638; O -0.983 6.109 -1.014; H -1.831 6.529 -0.797; H -1.045 5.912 -1.962; O 3.511 -0.385 1.561; H 3.772 -1.287 1.321; H 2.925 -0.483 2.349; O -5.177 1.387 -0.134; H -5.835 0.740 -0.430; H -4.682 0.942 0.593; O -0.486 3.893 0.503; H 0.474 3.876 0.715; H -0.661 4.695 -0.048; O -3.394 0.410 1.698; H -3.287 -0.234 2.434; H -2.948 1.234 1.996; O 2.120 3.237 1.020; H 2.857 3.707 0.597; H 2.362 3.181 1.959; O 1.593 -0.413 3.522; H 1.046 -1.231 3.542; H 1.722 -0.144 4.444; O -0.184 -2.439 2.930; H -1.107 -2.161 3.155; H -0.119 -3.380 3.151; O -1.858 2.620 2.399; H -1.820 3.020 3.281; H -1.451 3.268 1.770; O -2.719 -1.538 3.577; H -2.679 -1.181 4.479; H -3.365 -2.261 3.629; O -2.588 -0.933 -2.453; H -2.915 -0.001 -2.461; H -3.336 -1.493 -2.710; O -3.129 1.646 -1.872; H -3.920 1.606 -1.268; H -3.274 2.398 -2.466"}, {"species": "[Co(C₂H₆NO)(H₂O)₄]²⁺", "spin": "singlet", "spins_tried": ["singlet", "quintet"], "coordination_number": 6, "shape": "octahedral", "opposite_each_other": ["H₂O and H₂O", "H₂O and alcohol O of C₂H₆NO", "H₂O and amine N of C₂H₆NO"], "bonds_to_the_centre": [{"donor": "alcohol O of C₂H₆NO", "B3LYP-D4_lengths_Å": [1.843], "ωB97M-V_bond_orders": [0.6]}, {"donor": "amine N of C₂H₆NO", "B3LYP-D4_lengths_Å": [1.923], "ωB97M-V_bond_orders": [0.51]}, {"donor": "H₂O", "B3LYP-D4_lengths_Å": [1.933, 1.937, 1.974, 1.99], "ωB97M-V_bond_orders": [0.33, 0.32, 0.26, 0.23]}], "ωB97M-V_charges_e": {"Co": 1.42, "C₂H₆NO": -0.17, "H₂O, on average": 0.19}, "most_positive_proton": {"on": "O", "ωB97M-V_charge_e": 0.449, "B3LYP-D4_bond_length_Å": 0.974}, "ωB97M-V_levels_eV": {"highest filled": -9.89, "lowest empty": -0.381}, "ωB97M-V_dipole_D": 8.08, "ωB97M-V_SMD_solvation_energy_kJ_per_mol": -922.9, "CCSD_T1_diagnostic": 0.0298, "B3LYP-D4_zero_point_energy_kJ_per_mol": 511.3, "symmetry_number": 1, "searched": {"relaxations by the learned potential": 528, "constitutions ranked by DFT": 51, "forms that DFT began to relax": 27}, "other_forms": [{"form": "[Co(C₂H₇NO)(OH)(H₂O)₃]²⁺", "spin": "singlet", "shape": "octahedral", "donors": {"amine N of C₂H₇NO": 1, "alcohol OH of C₂H₇NO": 1, "H₂O": 3, "OH": 1}, "the_ligands'_movable_protons_are_on": {"alcohol O, bound to the centre": 1}, "free_energy_above_it_with_no_outer_waters_kJ_per_mol": {"ωB97M-V": 2.9, "PBE0-D3(BJ)": 5.3, "r²SCAN-D4": 6.8, "LC-ωPBE-D3(BJ)": 3.4}}, {"form": "[Co(C₂H₆NO)(H₂O)₄]²⁺", "spin": "quintet", "shape": "octahedral", "donors": {"amine N of C₂H₆NO": 1, "alcohol O of C₂H₆NO": 1, "H₂O": 4}, "free_energy_above_it_with_no_outer_waters_kJ_per_mol": {"ωB97M-V": 31.6, "PBE0-D3(BJ)": -7.9, "r²SCAN-D4": 19.4, "LC-ωPBE-D3(BJ)": 27.0}}, {"form": "[Co(C₂H₇NO)(OH)(H₂O)₃]²⁺", "spin": "quintet", "shape": "octahedral", "donors": {"amine N of C₂H₇NO": 1, "alcohol OH of C₂H₇NO": 1, "H₂O": 3, "OH": 1}, "the_ligands'_movable_protons_are_on": {"alcohol O, bound to the centre": 1}, "free_energy_above_it_with_no_outer_waters_kJ_per_mol": {"ωB97M-V": 38.2, "PBE0-D3(BJ)": 2.9, "r²SCAN-D4": 35.6, "LC-ωPBE-D3(BJ)": 35.3}}], "B3LYP-D4_harmonic_wavenumbers_cm⁻¹": "99 115 119 146 161 171 182 197 210 222 236 252 274 312 351 396 420 448 475 503 564 575 598 608 636 662 753 757 772 782 814 897 910 1025 1031 1071 1153 1189 1268 1303 1360 1403 1452 1462 1567 1579 1582 1598 1625 2989 3065 3078 3144 3454 3526 3692 3706 3710 3722 3764 3779 3780 3788", "B3LYP-D4_atoms_Å": "Co 0.000 0.000 0.000; N 0.153 0.922 1.681; C -1.222 1.277 2.130; C -1.986 1.614 0.861; O -1.746 0.582 -0.080; H 0.644 0.356 2.381; H 0.715 1.765 1.525; H -1.652 0.393 2.620; H -1.187 2.108 2.850; H -3.069 1.679 1.058; H -1.654 2.597 0.471; O -0.255 -0.958 -1.707; O 0.593 1.602 -0.913; O -0.583 -1.578 0.953; O 1.886 -0.632 0.058; H -1.181 -0.871 -1.994; H 2.073 -1.344 -0.579; H -1.558 -1.586 0.966; H -0.077 1.917 -1.546; H 1.414 1.477 -1.423; H 0.278 -0.606 -2.442; H -0.312 -2.401 0.508; H 2.175 -0.978 0.920", "forms_compared_with_outer_waters": {"about": "Each is from its own search, and as DFT left it. Their free energies are by ωB97M-V and the learned potential's vibrations, and are unsure by about 10 kJ/mol. ", "forms": [{"form": "[Co(C₂H₆NO)(H₂O)₄]²⁺", "spin": "singlet", "shape": "octahedral", "donors": {"amine N of C₂H₆NO": 1, "alcohol O of C₂H₆NO": 1, "H₂O": 4}, "free_energy_kJ_per_mol": 0}, {"form": "[Co(C₂H₇NO)(OH)(H₂O)₃]²⁺", "spin": "singlet", "shape": "octahedral", "donors": {"amine N of C₂H₇NO": 1, "alcohol OH of C₂H₇NO": 1, "H₂O": 3, "OH": 1}, "the_ligands'_movable_protons_are_on": {"alcohol O, bound to the centre": 1}, "free_energy_kJ_per_mol": 11}]}, "its_clusters_with_outer_waters": [{"hydrogen_bonds_given_to_the_outer_waters": 8, "hydrogen_bonds_taken_from_them": 3, "ωB97M-V_charge_on_them_e": 0.46, "B3LYP-D4_bonds_to_the_centre_Å": {"alcohol O of C₂H₆NO": [1.881], "amine N of C₂H₆NO": [1.927], "H₂O": [1.933, 1.939, 1.949, 1.956]}, "ωB97M-V_chemical_potential_less_that_with_no_outer_waters_kJ_per_mol": -54.2}], "the_first_cluster's_B3LYP-D4_atoms_Å": "Co 0.000 0.000 0.000; N -0.038 0.758 1.771; C -1.459 1.008 2.124; C -2.116 1.546 0.866; O -1.717 0.733 -0.229; H 0.415 0.155 2.463; H 0.491 1.635 1.739; H -1.903 0.050 2.422; H -1.528 1.710 2.969; H -3.215 1.527 0.961; H -1.804 2.593 0.698; O -0.104 -0.786 -1.788; O 0.781 1.641 -0.658; O -0.744 -1.643 0.712; O 1.805 -0.702 0.219; H -0.969 -0.696 -2.228; H 2.019 -1.476 -0.377; H -1.746 -1.679 0.678; H 0.171 2.051 -1.325; H 1.663 1.512 -1.126; H 0.629 -0.660 -2.445; H -0.449 -2.438 0.176; H 2.046 -0.996 1.145; O -4.388 0.791 -3.733; H -4.121 1.709 -3.564; H -4.134 0.633 -4.656; O 2.122 -0.850 -3.250; H 2.337 -1.664 -2.726; H 2.170 -1.094 -4.186; O -0.140 -3.769 -0.766; H -0.875 -3.698 -1.435; H -0.256 -4.625 -0.327; O -3.388 -1.934 0.591; H -3.609 -2.876 0.650; H -3.539 -1.691 -0.347; O -2.192 -3.390 -2.466; H -2.475 -2.457 -2.318; H -1.951 -3.438 -3.403; O 3.031 1.400 -2.016; H 2.845 0.577 -2.530; H 3.802 1.192 -1.467; O 2.340 -2.769 -1.387; H 1.507 -3.276 -1.243; H 3.091 -3.354 -1.128; O 2.450 -1.436 2.692; H 3.117 -2.139 2.710; H 1.616 -1.852 3.029; O -3.003 -0.802 -1.936; H -3.513 -0.267 -2.587; H -2.642 -0.158 -1.267; O -0.044 -2.323 3.342; H -0.372 -2.150 2.432; H -0.166 -3.275 3.481; O 4.512 -4.299 -0.697; H 4.470 -5.217 -1.010; H 4.635 -4.377 0.263; O -1.275 2.449 -2.240; H -1.632 1.783 -1.596; H -1.266 1.992 -3.095"}], "run_times": ["a search by a learned potential (OrbMol-v2, with a cheap continuum), with single points and forces by B3LYP-D4 in C-PCM water in PySCF, 4 runs (26 to 30 atoms): 528 to 1,478 s each on 8 vCPUs (AMD EPYC, Intel Xeon).", "relaxation of the likeliest forms by B3LYP-D4 in C-PCM water, in PySCF, 4 runs (26 to 27 atoms): 668 to 1,265 s each on 8 vCPUs (AMD EPYC, Intel Xeon).", "a search by a learned potential (OrbMol-v2, with a cheap continuum and a closed-shell stand-in for the centre), with single points and forces by B3LYP-D4 in C-PCM water in PySCF, 2 runs (26 to 27 atoms): 892 to 1,047 s each on 8 vCPUs (AMD EPYC).", "relaxation of the likeliest forms by B3LYP-D4 in C-PCM water, in PySCF, 2 runs (26 to 30 atoms): 1,615 to 2,844 s each on 16 vCPUs (AMD EPYC).", "a search by a learned potential (OrbMol-v2, with a cheap continuum), with single points by B3LYP-D4 in C-PCM water in PySCF (3 atoms): 18 s on 8 vCPUs (AMD EPYC).", "relaxation of the likeliest forms by B3LYP-D4 in C-PCM water, in PySCF (3 atoms): 17 s on 4 vCPUs (AMD EPYC).", "vibrations by B3LYP-D4 in C-PCM water, in PySCF (3 atoms): 5 s on 4 vCPUs (AMD EPYC).", "def2-TZVPD single points in PySCF, in four functionals in SMD water, and in ωB97M-V also in C-PCM and a vacuum, 17 runs (3 to 27 atoms): 11 to 1,970 s each on 4 vCPUs (AMD EPYC, Intel Xeon).", "vibrations by B3LYP-D4 in C-PCM water, in PySCF, 7 runs (23 to 27 atoms): 532 to 1,411 s each on 16 vCPUs (AMD EPYC, Intel Xeon).", "a search of outer waters by a learned potential (OrbMol-v2, with a cheap continuum), 4 runs (59 to 63 atoms): 664 to 1,574 s each on 32 vCPUs (AMD EPYC, Intel Xeon).", "relaxation with outer waters by B3LYP-D4 in C-PCM water, in PySCF, 4 runs (59 to 63 atoms): 1,049 to 2,024 s each on 16 vCPUs (AMD EPYC, Intel Xeon).", "def2-TZVPD single points in PySCF, in three functionals in SMD water, 4 runs (59 to 63 atoms): 933 to 1,558 s each on 32 vCPUs (AMD EPYC, Intel Xeon).", "vibrations with outer waters by B3LYP-D4 in C-PCM water, in PySCF, 6 runs (59 to 60 atoms): 1,936 to 2,974 s each on 32 vCPUs (AMD EPYC, Intel Xeon)."]}